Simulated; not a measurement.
{"formula": "CaSi2", "space_group": "R-3m", "property": "electron–phonon coupling and superconductivity", "method": {"name": "Harmonic phonons and their coupling to the electrons by linear response in r²SCAN, without spin–orbit coupling, and then the isotropic Eliashberg equations, with an assumed μ* of 0.13, the conventional value (arXiv:cond-mat/9604124), which we take at the phonons' root mean square energy", "program": "dft", "known_error": "In our tests on 39 superconductors it gave 0.3 to 5.5 times the measured transition temperature, and typically 1.3 times, on 20 its λ was typically 1.5 times the value inferred from experiment, and a few metals that hardly superconduct, or don't, got transitions of up to 12 K."}, "notes": ["The mesh of phonons stands for a supercell 12 Å wide. The electrons' smearing of 0.4 eV, with which the phonons were calculated, can hide a weak charge-density wave. For the sums over the Fermi surface, the phonons and their coupling were interpolated onto a much denser mesh.", "A transition temperature of zero means that none was found down to 0.1 K."], "caution": "Some of these results are doubtful; see the notes after them.", "structure": {"cell": {"a": 3.837, "c": 15.823}, "sites": [["Ca", "3a", 0, 0, 0], ["Si", "6c", 0, 0, 0.197]], "relaxed_in": "r²SCAN", "starting_structure": "a calculated one from the Materials Project"}, "values": {"electron_phonon_coupling_lambda": 0.14, "lambda_by_the_element_that_moves": {"Ca": 0.04, "Si": 0.1}, "three_lowest_branches_share_of_lambda_percent": 27, "most_strongly_coupled_share_of_the_zone_that_gives_half_of_lambda_percent": 20, "superconducting_temperature_K": 0.0, "superconducting_temperature_at_other_mu_star_K": {"0.10": 0, "0.16": 0}, "superconducting_temperature_anisotropic_K": 0.0, "sommerfeld_coefficient_with_phonon_enhancement_mJ_per_K2_per_mol_of_formula_units": 2.2, "states_of_both_spins_at_fermi_level_per_eV_per_atom": 0.27, "plasma_energy_eV": 2.1, "root_mean_square_fermi_speed_1e6_m_per_s": 0.37, "coupling_weighted_logarithmic_mean_phonon_energy_meV": 27, "coupling_weighted_root_mean_square_phonon_energy_meV": 33, "lambda_times_mean_square_phonon_energy_meV2": 150, "phonon_energy_below_which_half_of_lambda_lies_meV": 28, "highest_phonon_energy_meV": 53}, "measured": ["Measured on CaSi2 (Cc type, tetragonal): superconducting temperature 1.58 K.", "Measured on CaSi2 (α-ThSi2 type, I41/amd): superconducting temperature 1.58 K.", "Measured on CaSi2 (α-ThSi2 type, I41/amd): superconducting temperature 1.58 K (phase made at high pressure)."], "ground_state": {"method": "r²SCAN", "program": "dft", "energy_above_hull_meV_per_atom": 0, "magnetic_order": "none"}, "notes_on_the_results": {"notes": ["The density of states is averaged over much less than 0.1 eV, and a mean over that range differs from it.", "With an eighth of the points on the mesh for the Fermi surface, λ comes out 12% higher. That is usually mostly the coarser mesh's own error, and no error bar. The full mesh's density of states is within 3% of the converged one. There were 2 runs, in which the phonons' mesh, the k-points and the Fermi surface's mesh stood for supercells of the following widths. At 12, 37 and 98 Å, the Fermi surface wasn't well resolved, and λ was 0.15. The run at 12, 37 and 147 Å gave this result. The phonons' own mesh wasn't refined. The phonons were calculated directly at none of the wavevectors that would double the primitive cell, so an instability there could be missed."]}, "run_times": {"this_property": ["r²SCAN single point (3 atoms, 196 k-points): 6 s on 4 vCPUs (AMD EPYC).", "r²SCAN relaxation (3 atoms, 675 k-points, 2 steps): 6 s on 4 vCPUs (AMD EPYC).", "r²SCAN relaxation (3 atoms, 4,000 k-points, 2 steps): 7 s on 16 vCPUs (AMD EPYC).", "r²SCAN DFPT electron–phonon coupling with its ground state, Boltzmann resistivity and Eliashberg equations (3 atoms, 675 k-points, 25-point q-mesh, 12,800-point fine k- and q-mesh): 19 min on 16 vCPUs (AMD EPYC).", "r²SCAN DFPT electron–phonon coupling with its ground state, Boltzmann resistivity and Eliashberg equations (3 atoms, 675 k-points, 25-point q-mesh, 43,200-point fine k- and q-mesh): 6.4 min on 60 vCPUs (AMD EPYC).", "Together these used 12 vCPU-hours."]}}